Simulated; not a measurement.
{"formula": "VRuSb", "space_group": "F-43m", "property": "self-trapping of a carrier as a small polaron", "of": {"carrier": "hole"}, "method": {"name": "r²SCAN supercell at one k-point, searched from several distortions in PBEsol, with the carrier's self-interaction avoided by taking its energy from an orbital of the distorted, neutral cell and its forces from a run with a twentieth of it", "program": "VASP 6.6.1, with our DFT code for the permittivities", "known_error": "In 34 cases in oxides and halides, of which only three were free holes, it agreed with measurement on whether a carrier traps itself."}, "notes": ["A starting distortion around a single atom was calculated for Ru, V and Sb. Much of the valence-band top lies on Ru.", "The values leave out spin–orbit coupling."], "caution": "The crystal's structure or ground state is in some doubt; see the notes after the results.", "structure": {"cell": {"a": 6.007}, "sites": [["V", "4a", 0, 0, 0], ["Ru", "4c", 0.25, 0.25, 0.25], ["Sb", "4b", 0.5, 0.5, 0.5]], "relaxed_in": "r²SCAN", "starting_structure": "a calculated one from the Materials Project"}, "values": {"trapping_energy_eV": 0.0}, "ground_state": {"method": "r²SCAN", "program": "our DFT code", "energy_above_hull_meV_per_atom": 14, "magnetic_order": "none"}, "notes_on_the_results": {"notes": ["The supercell has 48 atoms, and its images lie 10.4 Å apart. In that cell, at one mean-value k-point, away from Γ, VASP relaxed three starting distortions with PBEsol, in which none bound the hole, and then the likeliest of them with r²SCAN. In r²SCAN, at that k-point, the undistorted cell's highest filled orbital is 58% on Ru, 33% on V and 9% on Sb, counting only what lies within spheres about the atoms.", "No self-trapped hole was found. From the likeliest starting structure it spread too far to count as localised in both functionals, even when the forces that it exerts on the atoms were artificially increased. So the trapping energy is given as 0. A large polaron, wider than the cell, isn't ruled out.", "The remaining notes are on the crystal's structure and ground state.", "In r²SCAN, a gap as narrow as this crystal's is often half the real one, or less."]}, "run_times": {"this_property": ["Our DFT code, r²SCAN single point (3 atoms, 6×6×6 k-mesh): 3 s on 4 vCPUs (AMD EPYC).", "Our DFT code, r²SCAN DFPT Γ-point phonons, permittivity and Born charges with their ground state (3 atoms, 432 k-points, further k-points of its own for the field's response): 19 s on 4 vCPUs (AMD EPYC)."]}}